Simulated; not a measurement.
{"formula": "Ba2LaCu3O6", "space_group": "P4/mmm", "property": "orbital make-up of the electronic states", "method": {"name": "r²SCAN+U (U = 3 eV on Cu), with Löwdin's projections of the states", "program": "our DFT code", "known_error": "In our tests on eleven compounds of Cr to Ni, VASP's U, which acts on other orbitals than our DFT code's, gave the d states 1 to 9 points more of the valence edge, in one made the lowest empty state another band's, and moved the d states' centre up by up to 0.4 eV and the anion's p down by up to 0.6 in the five where those were compared, while another choice of orbitals often changes a share by 10 to 60% of itself."}, "notes": ["Our DFT code projects the states on free atoms' orbitals, made orthogonal by Löwdin's method, and our own script averages over energy, so counts and shares are approximate.", "A shell's centre is the mean energy of the middle 80% of its filled states, over all its element's atoms, and its marks are the means around their 10% and 90% points. Its count includes its share of the bonds, so a formally empty shell has one too.", "What a shell has below the lowest energy that is counted, as in the 2s bands of N, O and F, is left out, so its count can be short.", "Energies are from the valence-band top, and states are counted down to −12 eV, or −17 for Ba 5p. A shell may have gaps between its marks, so its centre is a mean and needn't be a level. Weight in a distant band can pull a mark far out, and the centre too.", "The U lowers the filled states of the shell that it acts on and raises the empty ones, so these figures depend on its size.", "The shares of the highest filled and the lowest empty state are means over any states that are degenerate with them. Those within 0.3 eV can differ, since a flatter band nearby can outweigh that state.", "The rest of the states lies in shells that aren't named, such as most elements' outer s, or in no orbital, as between the atoms. Most metals' empty p shells aren't projected on, so their neighbours' counts and shares take in part of that weight.", "The empty d shell of Ba is projected on for the shares, and not for the counts.", "The d shells of Ba and La are wide enough to take in part of the neighbours' states, so their weight in the filled states can be too high.", "The f shell of La is empty in the free atom, so its count is mixed in from other states, and its weight in the filled states depends much on the projection.", "These states are calculated without spin–orbit coupling, which would split Ba 5p.", "The remaining notes are on the crystal's structure and ground state.", "In our tests on ten oxides and oxychlorides of divalent Cu, the gap in r²SCAN with a U missed measured ones by 0.4 eV on average, and was from 1.0 too narrow to 0.4 too wide.", "r²SCAN+U can choose the wrong magnetic order, or give one to a crystal that really has none."], "caution": "The crystal's structure or ground state is in some doubt; see the notes after the results.", "values": {"filled_shells": {"Ba 5p": {"electrons_per_atom": 5.9, "centre_eV": -11.4, "lower_mark_eV": -11.7, "upper_mark_eV": -10.5}, "La 5d": {"electrons_per_atom": 1.2, "centre_eV": -3.31, "lower_mark_eV": -5.7, "upper_mark_eV": -1.7}, "La 4f": {"electrons_per_atom": 0.3, "centre_eV": -2.08, "lower_mark_eV": -4.8, "upper_mark_eV": -1.1}, "Cu 3d": {"electrons_per_atom": 9.4, "centre_eV": -3.48, "lower_mark_eV": -5.3, "upper_mark_eV": -1.3}, "O 2p": {"electrons_per_atom": 5.1, "centre_eV": -2.5, "lower_mark_eV": -5.2, "upper_mark_eV": -0.8}}, "shares_within_0.3_eV_of_the_valence_band_top_percent": {"O 2p": 63, "Cu 3d": 30, "Ba 5d": 3, "the rest": 3}, "shares_within_0.3_eV_of_the_conduction_band_bottom_percent": {"Cu 3d": 66, "O 2p": 19, "La 4f": 1, "La 5d": 1, "the rest": 13}, "shares_of_the_highest_filled_state_percent": {"O 2p": 67, "Cu 3d": 28, "Ba 5d": 1, "the rest": 4}, "shares_of_the_lowest_empty_state_percent": {"Cu 3d": 69, "O 2p": 13, "La 4f": 1, "La 5d": 1, "the rest": 15}}, "structure": {"cell": {"a": 3.917, "c": 11.947}, "sites": [["Ba", "2g", 0, 0, 0.3097], ["La", "1a", 0, 0, 0], ["Cu", "1d", 0.5, 0.5, 0.5], ["Cu", "2h", 0.5, 0.5, 0.1515], ["O", "2h", 0.5, 0.5, 0.3485], ["O", "4i", 0, 0.5, 0.1325]], "relaxed_in": "r²SCAN+U (U = 3 eV on Cu)", "starting_structure": "a calculated one from the Materials Project"}, "ground_state": {"method": "r²SCAN+U", "program": "our DFT code", "energy_above_hull_meV_per_atom": 0, "magnetic_order": "antiferromagnetic"}, "notes_on_the_results": {"notes": ["The highest energy at which Ba 5p holds most of the states is −10.97 eV, and the next band begins 4.10 eV above that.", "The remaining notes are on the crystal's structure and ground state.", "The electrons with a U may settle in several states, and this is the lowest that a search found in this cell."]}, "run_times": {"this_property": ["Our DFT code, r²SCAN+U single point with density of states, 2 runs (24 atoms, 108 k-points, 500-point k-mesh for the density of states, spin-polarised): 78 to 88 s each on 16 vCPUs (AMD EPYC).", "Of these, the runs added for the analysis of the shells (methods run: r²SCAN+U) used 21 vCPU-minutes.", "Of these, the runs added for the analysis of the band edges (methods run: r²SCAN+U) used 23 vCPU-minutes.", "A calculation may also rest on runs that weren't added for it."]}}